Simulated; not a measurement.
{"formula": "Li8PbSn2", "space_group": "R-3m", "property": "Bader charges", "method": {"name": "r²SCAN, with Bader's analysis of the density", "program": "our DFT code", "known_error": "In our tests on over 100 crystals, our DFT code's and VASP's mean charges of an element differed by 0.01 e in the median, and by about 0.3 e at most, in perchlorates, where our DFT code's match a calculation with all the electrons."}, "notes": ["A Bader charge is not an oxidation state: in a salt it's usually smaller, and in an alloy it also counts how the atoms share the space.", "Our own script averages the atoms' charges, and gives any maximum of the density on a bond between two like atoms of a non-metal or metalloid to those atoms.", "Electrons between the atoms, as in an electride, count as an atom's unless the density has a maximum there.", "The values leave out spin–orbit coupling."], "values": {"mean_charges_e": {"Li": 0.85, "Pb": -2.69, "Sn": -2.05}, "mean_basin_volumes_Å3": {"Li": 4.0, "Pb": 62.3, "Sn": 52.9}}, "structure": {"cell": {"a": 4.685, "c": 31.629}, "sites": [["Li", "6c", 0, 0, 0.089], ["Li", "6c", 0, 0, 0.1778], ["Li", "6c", 0, 0, 0.2712], ["Li", "6c", 0, 0, 0.3635], ["Pb", "3a", 0, 0, 0], ["Sn", "6c", 0, 0, 0.4546]], "relaxed_in": "r²SCAN", "starting_structure": "a calculated one from the Open Quantum Materials Database"}, "ground_state": {"method": "r²SCAN", "program": "our DFT code", "energy_above_hull_meV_per_atom": 0, "magnetic_order": "none"}, "run_times": {"this_property": ["Our DFT code, r²SCAN single point with Bader charges (11 atoms, 512 k-points): 20 s on 4 vCPUs (Intel Xeon)."]}}